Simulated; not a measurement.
{"formula": "ZnCoMnF6", "space_group": "P-31c", "property": "orbital make-up of the electronic states", "method": {"name": "r²SCAN+U (U = 2.3 eV on Co and 1.7 eV on Mn), with Löwdin's projections of the states", "program": "our DFT code", "known_error": "In our tests on eleven compounds of Cr to Ni, VASP's U, which acts on other orbitals than our DFT code's, gave the d states 1 to 9 points more of the valence edge, in one made the lowest empty state another band's, and moved the d states' centre up by up to 0.4 eV and the anion's p down by up to 0.6 in the five where those were compared, while another choice of orbitals often changes a share by 10 to 60% of itself."}, "notes": ["Our DFT code projects the states on free atoms' orbitals, made orthogonal by Löwdin's method, and our own script averages over energy, so counts and shares are approximate.", "A shell's centre is the mean energy of the middle 80% of its filled states, over all its element's atoms, and its marks are the means around their 10% and 90% points. Its count includes its share of the bonds, so a formally empty shell has one too.", "What a shell has below the lowest energy that is counted, as in the 2s bands of N, O and F, is left out, so its count can be short.", "In our tests against measurement (in arXiv:1505.05245 and arXiv:2007.11150), r²SCAN put the d states of Zn and Cd 1.6 to 3.2 eV too high.", "Energies are from the valence-band top, and states are counted down to −12 eV, or −17 for Zn 3d. A shell may have gaps between its marks, so its centre is a mean and needn't be a level. Weight in a distant band can pull a mark far out, and the centre too.", "The U lowers the filled states of the shell that it acts on and raises the empty ones, so these figures depend on its size.", "The shares of the highest filled and the lowest empty state are means over any states that are degenerate with them. Those within 0.3 eV can differ, since a flatter band nearby can outweigh that state.", "The rest of the states lies in shells that aren't named, such as most elements' outer s, or in no orbital, as between the atoms. At the lowest empty state it is so large that the named shells are a poor description. Most metals' empty p shells aren't projected on, so their neighbours' counts and shares take in part of that weight.", "The remaining notes are on the crystal's structure and ground state.", "In our tests on five chlorides and bromides, the gap in r²SCAN with a U was up to 1.5 eV too narrow. We have tested no fluoride, whose gap may be several eV too narrow.", "r²SCAN+U can choose the wrong magnetic order, or give one to a crystal that really has none."], "caution": "The crystal's structure or ground state is in some doubt; see the notes after the results.", "structure": {"cell": {"a": 5.233, "c": 9.107}, "sites": [["Zn", "2c", "1/3", "2/3", 0.25], ["Co", "2d", "2/3", "1/3", 0.25], ["Mn", "2b", 0, 0, 0], ["F", "12i", -0.0022, 0.338, 0.632]], "relaxed_in": "r²SCAN+U (U = 2.3 eV on Co and 1.7 eV on Mn)", "starting_structure": "a calculated one from the Alexandria database"}, "values": {"filled_shells": {"Zn 3d": {"electrons_per_atom": 10.0, "centre_eV": -4.55, "lower_mark_eV": -6.2, "upper_mark_eV": -2.5}, "Co 3d": {"electrons_per_atom": 7.1, "centre_eV": -2.56, "lower_mark_eV": -5.9, "upper_mark_eV": -0.6}, "Mn 3d": {"electrons_per_atom": 5.1, "centre_eV": -1.74, "lower_mark_eV": -4.9, "upper_mark_eV": -0.3}, "F 2p": {"electrons_per_atom": 5.8, "centre_eV": -4.46, "lower_mark_eV": -6.3, "upper_mark_eV": -2.4}}, "shares_within_0.3_eV_of_the_valence_band_top_percent": {"Mn 3d": 49, "F 2p": 25, "Co 3d": 23, "Zn 3d": 1, "the rest": 2}, "shares_within_0.3_eV_of_the_conduction_band_bottom_percent": {"Co 3d": 81, "F 2p": 2, "the rest": 17}, "shares_of_the_highest_filled_state_percent": {"Mn 3d": 46, "F 2p": 29, "Co 3d": 22, "Zn 3d": 2, "the rest": 1}, "shares_of_the_lowest_empty_state_percent": {"Co 3d": 7, "F 2p": 1, "the rest": 92}, "other_spins_edge_below_the_valence_band_top_eV": 1.37, "other_spins_edge_above_the_conduction_band_bottom_eV": 0.32, "top_and_bottom_have_opposite_spins": false}, "ground_state": {"method": "r²SCAN+U", "program": "our DFT code", "energy_above_hull_meV_per_atom": 15, "magnetic_order": "ferrimagnetic"}, "notes_on_the_results": {"notes": ["The remaining notes are on the crystal's structure and ground state.", "The electrons with a U may settle in several states, and this is the lowest that a search found in this cell."]}, "run_times": {"this_property": ["Our DFT code, r²SCAN+U single point with density of states (18 atoms, 108 k-points, 864-point k-mesh for the density of states, spin-polarised): 32 s on 16 vCPUs (AMD EPYC)."]}}